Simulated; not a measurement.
{"what": "The passage of one Ca atom through graphene with a divacancy whose 4 rim atoms are replaced by N and O in turn.", "series": ["Metals through graphene with a divacancy whose 4 rim atoms are replaced by N and O in turn (the metal changes)", "Ca through openings in graphene (the opening changes)"], "method": "Plane-wave PAW DFT in our DFT code, with a smooth cutoff about 540 eV, Gaussian smearing of 0.05 eV, a dipole correction and a search for lower electronic states at each minimum and top. Structures, and every value that names no other method, are from r²SCAN+rVV10 on a shifted 2×2 k-mesh, at its own lattice constant. The values of HSE06+rVV10, rev-vdW-DF2, RPBE are single points at those structures, and not their own minima or saddles. HSE06's rVV10 has our DFT code's own fitted damping. RPBE has no dispersion. Each value under energies includes the change that r²SCAN+rVV10 gave on a shifted 4×4 k-mesh. The periodic cell is neutral, with one guest, and the sheet free-standing, with no substrate, metal film or field. Energies are static, with no zero-point or thermal terms, and with collinear spin and no spin–orbit coupling.", "search": "The learned potential PET-MAD-S 1.6 proposed the structures: it dropped the atom on up to ten spots of each face (or of one, where they're alike) and put it at 16 random places in the sheet, all within 2.5 Å of the defect's middle, and relaxed 12 ways through, of which 2 had their minima relaxed in DFT. The minima and tops given here were then relaxed in r²SCAN+rVV10, with every atom free and the cell fixed, the tops by a climbing elastic band. The atom was also dropped into the widest channel in r²SCAN+rVV10 itself. The path is the lowest over all those hops, which may be joined through copies by symmetry. Hops that looked far lower than the highest weren't climbed. No path was tried on which the atom stays behind in place of one of the sheet's, so a lower route may exist.", "lab_check": "The barriers are unchecked, as we found no measured one for a metal's passage through a known opening. Against related measurements, mostly on supported sheets or bulk crystals, r²SCAN+rVV10 missed two of our marks. Taking a top under the free atom's energy plus 0.3 eV as passable, it gave 4 of 5 reported outcomes (3 of them inferred with DFT's help), but not the only one that was blocked, Au at bilayer silica. For K on graphene it gave a binding 46% (0.46 eV) stronger, and a height just over 7% lower, than those on graphite, against marks of 25% and 7%. It met our marks on 6 bond lengths in graphene's holes (1.2% off on average; 4 are EXAFS fits of N-doped carbon powders) and on adatoms' sites and magnetism (5 of 6 right, but not Co's site).", "known_errors": "The search can miss a lower path or minimum. A second one, with other random starts and twice the effort, moved 5 of 58 random cases' barriers by over 0.1 eV: one down by 0.4 eV (53%), and four up by 8 to 14%. Another learned potential led DFT to a barrier over 0.1 eV lower in 2 of 27 (by 4 to 5%), and to such a deeper minimum in 1 of 28 (by 7% of its binding). Cells about twice as large moved 10 barriers by 0.05 eV on average (1.5% of their mean, but 45% of the smallest), and their binding energies by up to 7%, though the cases that depend most on the k-mesh weren't among them. In 4 cases VASP, on the same structures, differed by up to 0.02 eV in the barrier (at most 8%) and up to 0.13 eV in the binding energy (29% of that one).", "definitions": "A minimum counts if the guest has pulled none of the sheet's atoms from its place and lies within 3.3 Å of the defect's axis, or else only where no other was found. A landing is the lowest such one that an atom dropped from that side relaxed into, which can lie within the sheet, or at which the proposed paths stopped at over 0.5 Å from the middle on that side, if the way from there has the same top. A barrier is the path's top over that landing, so it leaves out the energy to get away again afterwards. The binding energy is the free atom's and the empty sheet's, less that of the deepest minimum that counts, which needn't lie on the path. A height is over the sheet's middle plane, as that lies about the atom. The solid metal is fcc Ca.", "empty_sheet": {"cell": "C66O2N2", "unstrained_lattice_constant_A": 2.455, "faces_are_alike": true, "widest_straight_channel_radius_to_the_nuclei_A": 1.89, "buckling_A": 0.01, "cell_moment_muB": {"r²SCAN+rVV10": 0.0, "HSE06+rVV10": 0.0, "rev-vdW-DF2": 0.0, "RPBE": 0.0}, "work_function_of_the_upper_face_eV": 4.34, "about": "This is the lowest form that was found from starts near the plain cut. One whose atoms have hopped to other sites could be lower.", "largest_move_as_the_opening_relaxed_A": 0.11}, "free_atom_moment_muB": {"r²SCAN+rVV10": 0.0, "HSE06+rVV10": 0.0, "rev-vdW-DF2": 0.0, "RPBE": 0.0}, "outcome": "In r²SCAN+rVV10 the opening holds the atom 3.2 eV more tightly than the perfect sheet does, so getting away costs more than passing.", "energies": {"barrier_from_above_eV": {"r²SCAN+rVV10": 1.4, "HSE06+rVV10": 1.64, "rev-vdW-DF2": 1.37, "RPBE": 1.32}, "binding_energy_eV": {"r²SCAN+rVV10": 4.38, "HSE06+rVV10": 4.05, "rev-vdW-DF2": 3.88, "RPBE": 3.08}, "top_over_the_free_atom_eV": {"r²SCAN+rVV10": -2.98, "HSE06+rVV10": -2.41, "rev-vdW-DF2": -2.5, "RPBE": -1.75}, "deepest_minimum_over_the_solid_metal_eV": {"r²SCAN+rVV10": -2.15}, "top_over_the_solid_metal_eV": {"r²SCAN+rVV10": -0.74}, "deepest_minimum_over_an_adatom_on_the_perfect_sheet_eV": {"r²SCAN+rVV10": -3.19, "HSE06+rVV10": -3.14, "rev-vdW-DF2": -2.97, "RPBE": -2.72}, "top_over_an_adatom_on_the_perfect_sheet_eV": {"r²SCAN+rVV10": -1.79, "HSE06+rVV10": -1.51, "rev-vdW-DF2": -1.59, "RPBE": -1.4}}, "agreement": {"barrier_from_above": "The 4 functionals span 0.32 eV (23% of r²SCAN+rVV10's value), and agree on the sign.", "binding_energy": "The 4 functionals span 1.30 eV (30% of r²SCAN+rVV10's value), and agree on the sign.", "top_over_the_free_atom": "The 4 functionals span 1.23 eV (41% of r²SCAN+rVV10's value), and agree on the sign."}, "rates": {"about": "log₁₀ of the passages a second of an atom at the upper landing, by Arrhenius's law with an assumed, and not calculated, attempt frequency of 10¹³ per second. It leaves out getting away on the far side, and the atom's leaving by easier ways.", "at_100_C": {"r²SCAN+rVV10": -5.9, "HSE06+rVV10": -9.1, "rev-vdW-DF2": -5.5, "RPBE": -4.8, "spread_in_decades": 4.3}, "at_400_C": {"r²SCAN+rVV10": 2.5, "HSE06+rVV10": 0.7, "rev-vdW-DF2": 2.7, "RPBE": 3.1, "spread_in_decades": 2.4}}, "landing_from_above": {"height_A": 1.2, "nearest_neighbours_A": {"N": [2.22, 2.24], "O": [2.25, 2.27]}, "guest_hirshfeld_moment_muB": 0.0, "guest_bader_charge_e": 1.58, "largest_move_of_a_sheet_atom_A": 0.34, "cell_moment_muB": {"r²SCAN+rVV10": 0.0, "HSE06+rVV10": 0.0, "rev-vdW-DF2": 0.0, "RPBE": 0.0}, "work_function_of_the_upper_face_eV": 2.92}, "top_of_the_path": {"height_A": -1.18, "nearest_neighbours_A": {"O": [2.12, 2.3], "N": [2.26, 2.27]}, "guest_hirshfeld_moment_muB": 0.02, "guest_bader_charge_e": 1.59, "sheet_bonds_opened": ["C–O from 1.37 to 1.90 Å"], "largest_move_of_a_sheet_atom_A": 0.97, "cell_moment_muB": {"r²SCAN+rVV10": 0.86, "HSE06+rVV10": 1.0, "rev-vdW-DF2": 0.4, "RPBE": 0.42}, "about_the_moments": "On the finer k-mesh r²SCAN+rVV10 gives the cell 0.4 μB, so these moments, and the splitting of any levels, come partly from the coarser one.", "work_function_of_the_upper_face_eV": 3.96, "energy_of_bending_the_sheet_alone_eV": 2.6}, "path": {"about": "From above to below, in r²SCAN+rVV10, without the finer mesh. Energies count from the landing from above, and the images' include the smearing's entropy.", "steps": [{"minimum_eV": 0.0, "height_A": 1.2, "nearest_neighbours_A": {"N": [2.22, 2.24], "O": [2.25, 2.27]}}, {"hop": "climbed", "top_eV": 1.32, "images_height_A": [1.2, 1.03, 0.78, 0.05, -0.73, -0.89], "images_eV": [0.0, 1.32, 1.16, 1.19, 0.74, 0.63], "images_cell_moment_muB": [0, 0, 0, 0, 0, 0]}, {"minimum_eV": 0.63, "height_A": -0.89, "nearest_neighbours_A": {"O": [2.19, 2.56], "N": [2.28, 2.3], "C": [2.38, 2.65]}}, {"hop": "climbed", "top_eV": 1.4, "images_height_A": [-0.89, -1.06, -1.18, -1.24, -1.2], "images_eV": [0.63, 1.04, 1.4, 0.04, 0.0], "images_cell_moment_muB": [0.0, 1.0, 0.9, 0.0, 0.0]}, {"minimum_eV": 0.0, "height_A": -1.2, "nearest_neighbours_A": {"N": [2.22, 2.24], "O": [2.25, 2.27]}}], "crosses_this_far_from_the_axis_A": 0.6, "higher_paths_tops_eV": [1.6]}, "structures": {"about": "Cartesian positions in Å, from r²SCAN+rVV10, of the guest and of 24 of the sheet's atoms about its way.", "cell": [[14.728, 0.0, 0.0], [-7.364, 12.755, 0.0], [0.0, 0.0, 14.0]], "empty": ["C -1.78 2.49 0.00", "O -0.57 1.84 0.00", "C -1.82 3.90 0.00", "C 1.82 -3.90 0.00", "O 0.57 -1.84 0.00", "C 1.78 -2.49 0.00", "N 1.84 0.41 0.00", "C 2.99 -0.27 0.00", "C 0.62 2.51 0.00", "C 1.84 1.75 0.00", "C -0.61 4.62 0.00", "C 0.63 3.90 0.00", "C 2.97 -1.73 0.00", "C 4.28 0.38 0.00", "C 3.06 2.50 0.00", "C 4.29 1.79 0.00", "C -4.28 -0.38 0.00", "C -3.06 -2.50 0.00", "C -2.99 0.27 0.00", "N -1.84 -0.41 0.00", "C -2.97 1.73 0.00", "C -0.63 -3.90 0.00", "C -1.84 -1.75 0.00", "C -0.62 -2.51 0.00"], "landing_from_above": ["Ca 0.05 0.14 1.28", "C -1.81 2.51 -0.01", "O -0.58 1.84 -0.06", "C -1.82 3.90 -0.03", "C 1.82 -3.90 0.10", "O 0.57 -1.85 0.33", "C 1.81 -2.51 0.14", "N 1.86 0.42 0.02", "C 3.03 -0.29 0.01", "C 0.65 2.54 -0.05", "C 1.85 1.79 -0.05", "C -0.60 4.63 -0.07", "C 0.63 3.93 -0.07", "C 2.99 -1.73 0.07", "C 4.28 0.37 -0.04", "C 3.08 2.51 -0.07", "C 4.30 1.79 -0.06", "C -4.28 -0.37 0.03", "C -3.08 -2.51 0.05", "C -3.02 0.29 0.11", "N -1.86 -0.42 0.25", "C -3.00 1.73 0.05", "C -0.63 -3.93 0.10", "C -1.85 -1.79 0.15", "C -0.66 -2.54 0.17"], "top_of_the_path": ["Ca 0.07 0.05 -1.33", "C -1.87 2.52 -0.44", "O -0.77 1.96 -0.94", "C -1.84 3.90 -0.17", "C 1.82 -3.90 0.00", "O 0.58 -1.85 -0.14", "C 1.82 -2.51 -0.05", "N 1.89 0.41 -0.05", "C 3.04 -0.29 0.00", "C 0.71 2.52 0.11", "C 1.89 1.78 0.04", "C -0.60 4.61 -0.07", "C 0.64 3.91 0.03", "C 3.00 -1.74 -0.03", "C 4.30 0.37 0.07", "C 3.11 2.51 0.10", "C 4.32 1.79 0.10", "C -4.28 -0.37 -0.06", "C -3.08 -2.50 0.01", "C -3.03 0.29 -0.20", "N -1.86 -0.41 -0.24", "C -3.04 1.74 -0.26", "C -0.63 -3.92 0.03", "C -1.85 -1.78 -0.08", "C -0.65 -2.53 -0.05"]}, "run_times": ["relaxation with r²SCAN+rVV10 in our DFT code (2 atoms): 4 s on 8 vCPUs (AMD EPYC).", "starting structures, relaxed by the learned potential PET-MAD-S 1.6 (70 atoms): 54 s on 4 vCPUs (AMD EPYC).", "r²SCAN+rVV10 relaxations in our DFT code, with searches for lower electronic states, 8 runs (70 to 71 atoms): 152 to 536 s each on 16 vCPUs (AMD EPYC, AMD EPYC 9755, Intel Xeon).", "a search for resting places and paths, by the learned potential PET-MAD-S 1.6 (71 atoms): 353 s on 8 vCPUs (Intel Xeon).", "r²SCAN+rVV10 climbing elastic band in our DFT code, with a search for lower electronic states at its top, 4 runs (71 atoms): 267 to 1,301 s each on 16 vCPUs (AMD EPYC, Intel Xeon).", "single points in our DFT code, with searches for lower electronic states, by r²SCAN+rVV10, rev-vdW-DF2, RPBE, 4 runs (1 to 71 atoms): 111 to 356 s each on 16 vCPUs (AMD EPYC, Intel Xeon).", "HSE06+rVV10 single point in our DFT code, started from r²SCAN+rVV10's, with searches for lower electronic states, 3 runs (1 to 71 atoms): 17 to 40 s each on one H100.", "single points in our DFT code, with searches for lower electronic states, by r²SCAN+rVV10 (70 atoms): 106 s on 16 vCPUs (AMD EPYC).", "HSE06+rVV10 single point in our DFT code, started from r²SCAN+rVV10's, with searches for lower electronic states (70 atoms): 43 s on one H200.", "r²SCAN+rVV10 relaxation of the solid metal in our DFT code (1 atoms): 45 s on 8 vCPUs (AMD EPYC 9755)."]}